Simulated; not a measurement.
{"formula": "CuAg4", "space_group": "P4/nmm", "property": "electric field gradients and quadrupole couplings", "method": {"name": "r²SCAN", "program": "dft", "known_error": "In our tests on 74 crystals, 83 quadrupole couplings of various elements lay typically 10% from the measured ones, and within 25% four times in five, though small ones can be far off."}, "notes": ["The gradients are for atoms at rest. Vzz is the tensor's principal value of largest size. A coupling is the size of eQVzz/h, for the isotope's tabulated quadrupole moment Q (Stone, IAEA, INDC(NDS)-0833, 2021). A site's number counts its element's sites in the structure's order."], "caution": "Some of these results are doubtful; see the notes after them.", "values": {"sites": {"Cu": {"Vzz_1e21_V_per_m2": 0.21, "asymmetry": 0.0, "Vzz_axis": "along c", "isotope": "63Cu", "quadrupole_coupling_size_MHz": 1.12, "highest_NQR_line_MHz": 0.562}, "Ag1": {"Vzz_1e21_V_per_m2": null}, "Ag2": {"Vzz_1e21_V_per_m2": null}, "Ag3": {"Vzz_1e21_V_per_m2": null}, "Ag4": {"Vzz_1e21_V_per_m2": -0.84, "asymmetry": 0.0}}}, "structure": {"origin_choice": 2, "cell": {"a": 2.892, "c": 19.272}, "sites": [["Cu", "2c", 0.25, 0.25, 0.0353], ["Ag", "2c", 0.25, 0.25, 0.2329], ["Ag", "2c", 0.25, 0.25, 0.4466], ["Ag", "2c", 0.25, 0.25, 0.6602], ["Ag", "2c", 0.25, 0.25, 0.8744]], "relaxed_in": "r²SCAN", "starting_structure": "a calculated one from the Open Quantum Materials Database"}, "ground_state": {"method": "r²SCAN", "program": "dft", "energy_above_hull_meV_per_atom": 32, "magnetic_order": "none"}, "notes_on_the_results": {"notes": ["In 10²¹ V/m², Vzz comes out as −0.04 (asymmetry 0.00) at Ag1, −0.02 (asymmetry 0.00) at Ag2 and −0.04 (asymmetry 0.00) at Ag3. That isn't given as a value, since it changes much with the k-points.", "At Cu, a coarser mesh of k-points changes the gradient by 13%.", "By Löwdin's projections, Cu's d orbitals hold 9.83 electrons, and dxy + dx²−y² − (dxz + dyz)/2 − dz² is −0.01, with z along the axis of Vzz. These counts move charge from anions to cations, so they compare only between sites with like neighbours, and to about 0.03 electron. A positive imbalance makes Vzz more positive, but uneven p orbitals, which aren't counted, often outweigh it.", "At Ag4, a coarser mesh of k-points may change the gradient by up to a quarter, or by 0.04 × 10²¹ V/m² where it is small."]}, "run_times": {"this_property": ["r²SCAN single point with electric field gradients (10 atoms, 2,352 k-points): 44 s on 16 vCPUs (Intel Xeon).", "r²SCAN single point with electric field gradients (10 atoms, 1,156 k-points): 65 s on 4 vCPUs (Intel Xeon).", "r²SCAN single point (10 atoms, 576 k-points): 64 s on 4 vCPUs (Intel Xeon).", "Together these used 20 vCPU-minutes."]}}